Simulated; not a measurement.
{"material": "amorphous SiO₂/largely crystalline HfO₂ with an oxide layer of 75% Tm and 25% In", "family": "dipole layers between amorphous silica and largely crystalline hafnia", "design": {"dopant": "Tm", "codopant": "In", "share": 25}, "added_cations_1e14_per_cm2": {"In": 1.81, "Tm": 5.44}, "method": "Learned potentials made this structure. NEP89 quenched the two films, and PET-MAD relaxed them, and then, with every mass set to 25 u, melted the middle of the stack at 5000 K, held it at 3200 K for 4.5 ps, cooled it to 1400 K in 9 ps and then to 100 K, and relaxed it. r²SCAN in our DFT code at 500 eV (PAW, Γ point, dipole correction) then relaxed it for up to 12 steps, towards 0.12 eV/Å. Atoms tagged 0 stayed where the potentials put them, and those tagged 2 moved as one body. The undoped stacks' and crystalline oxides' values were calculated beforehand in our DFT code, with the same PAW files. A threshold shift is the vacuum step of a blank, which is the same stack with a layer of HfO₂, less this stack's. The learned potential is poor for open 4f shells, so it melted Lu in place of Tm, and only the DFT relaxation tells the two apart. There Tm is trivalent, with its 4f electrons held in the core, so their levels are left out of the gap.", "check_against_measurements": "This method missed its check: for six elements, differences between mean shifts were 0.32 V off, where 0.25 was allowed and predicting no change gives 0.44. That supports a large change's direction, and not its size. The other quantities are unchecked. No measured shift was compared for In. No measured shift was compared for Tm.", "limits": "There is no silicon channel, gate metal or fixed charge, and the layer was put at the interface by hand. The potentials have no explicit long-range electrostatics. PET-MAD's energies favour large dipoles more than r²SCAN's do, so it probably exaggerates differences between layers. The slab's free faces can set its gap. The melt's height is fixed by an assumed volume for each oxide, which the added thickness mostly repeats.", "note": "This is one small glass. Its step scatters from glass to glass by 0.6 to 1.2 V, depending on the layer, so only the mean of many is a prediction. A state's shares are as our DFT code divides it among the atoms, and another division would give other shares.", "caution": "Some of these results are doubtful; see the notes after them.", "zero_of_the_shifts": "The blank only adds HfO₂ to HfO₂, which should shift nothing, yet its vacuum step lies 0.26 ± 0.05 V from that of the stack with no layer, for an unknown cause. So the zero of these shifts is unsure by about that much, and those from the blank were mostly more negative than the measured ones. This layer's mean shift is negative from the blank and positive from the stack with no layer, so the calculation doesn't show which way it moves a threshold.", "threshold_shift_of_all_cells_V": {"mean": -0.171, "standard_error": 0.075, "cells": 128, "mean_from_the_stack_with_no_layer": 0.094}, "r2SCAN": {"vacuum_step_hafnia_less_silica_eV": -0.967, "slab_gap_eV": 3.554, "highest_filled_state_shares": {"O": 0.95, "Si": 0.0, "Hf": 0.04, "Tm": 0.01, "In": 0.0}, "lowest_empty_state_shares": {"O": 0.5, "Si": 0.04, "Hf": 0.05, "Tm": 0.03, "In": 0.37}, "threshold_shift_V": -0.728, "largest_force_left_eV_per_angstrom": 0.604, "dopants": {"In": {"effective_coordination_number": 4.95, "oxygen_bond_angstrom": 2.139, "share_of_its_oxygens_on_Si": 0.33, "share_of_its_oxygens_on_Hf": 0.56}, "Tm": {"effective_coordination_number": 4.93, "oxygen_bond_angstrom": 2.206, "share_of_its_oxygens_on_Si": 0.59, "share_of_its_oxygens_on_Hf": 0.44}}, "Si_O_Si_bridges": 40, "oxygens_on_one_Si": 16, "O_O_bonds": 0}, "structure_from_the_learned_potentials": {"cell_angstrom": [10.5, 10.5, 29.0], "elements": "O O O O O Si Si O O O O O O O Si O O Si O O O Si Si Si Si O O Si O O O Si O Si O O O O O O O Si O O O Si O Si O O Si Si O O Si O Si O O Si Si O O O Si O Si O O Si O Si O O O O Hf Hf O Hf Hf O O O O O O O O Hf O O Hf Hf O Hf O Hf Hf O O O Hf O Hf Hf O Hf O Hf O O O O Hf O Hf Hf O Hf O Hf O Hf O O O O O O O O O O O O O O O Hf Hf Hf O O Tm O O O O In O Tm O O O O Tm Tm O In O Tm O Tm", "tags": "00010000110000011110000101110100111110010010011010111110110100111001111021121221221111122221212221111121122211212212122211121112221211222121211211111111111111111111", "positions_angstrom": [[8.595, 2.858, 5.179], [7.49, 2.323, 7.489], [4.572, 2.184, 7.773], [7.275, 5.101, 13.647], [8.938, 7.068, 8.43], [7.246, 3.088, 6.08], [4.482, 1.883, 6.184], [7.182, 4.684, 6.363], [7.474, 1.45, 11.618], [4.358, 0.059, 9.607], [0.291, 10.341, 7.843], [3.583, 8.041, 5.727], [9.866, 8.601, 6.137], [5.073, 6.066, 6.291], [10.054, 2.414, 5.781], [6.596, 3.884, 11.478], [2.607, 6.298, 11.968], [4.5, 1.669, 9.341], [3.56, 5.057, 9.903], [5.875, 2.416, 5.5], [7.478, 7.368, 6.329], [3.532, 6.531, 6.331], [8.811, 2.454, 8.411], [7.84, 4.75, 12.139], [6.568, 6.095, 6.866], [8.317, 3.387, 9.641], [1.812, 10.295, 10.244], [2.559, 9.422, 17.407], [2.935, 6.519, 7.852], [3.489, 2.304, 10.406], [10.207, 0.818, 5.443], [3.209, 9.513, 6.315], [6.383, 9.95, 16.07], [0.585, 9.736, 11.195], [0.217, 0.297, 12.328], [2.177, 1.924, 14.091], [9.075, 1.154, 9.313], [2.65, 5.409, 5.517], [6.499, 6.269, 8.487], [6.022, 2.005, 9.708], [4.184, 0.282, 5.939], [2.167, 3.931, 6.058], [1.242, 6.129, 9.706], [8.343, 9.506, 7.956], [10.048, 2.59, 7.391], [7.707, 6.742, 9.564], [5.208, 1.267, 13.312], [9.527, 10.202, 8.853], [8.127, 5.83, 10.885], [0.786, 3.398, 5.355], [3.993, 5.608, 11.438], [2.405, 3.111, 15.213], [9.832, 9.427, 10.199], [3.058, 8.105, 10.165], [1.878, 7.179, 10.845], [2.064, 4.099, 7.693], [3.082, 9.577, 9.498], [1.401, 4.319, 15.034], [1.741, 9.798, 5.719], [7.133, 2.695, 10.561], [8.673, 8.107, 7.161], [3.147, 9.31, 7.917], [0.908, 8.197, 11.641], [9.097, 3.758, 12.369], [6.232, 8.033, 11.741], [3.262, 2.797, 5.654], [2.335, 5.307, 8.763], [7.112, 8.04, 10.355], [5.143, 6.799, 11.501], [6.487, 0.483, 12.619], [5.876, 9.671, 11.889], [0.245, 10.005, 6.253], [3.995, 2.698, 23.754], [2.563, 10.44, 18.696], [5.187, 2.698, 20.093], [1.553, 2.697, 23.815], [9.165, 0.956, 19.577], [2.702, 4.446, 23.389], [9.203, 7.946, 21.8], [9.951, 8.195, 16.567], [0.114, 6.196, 22.29], [9.243, 9.701, 23.751], [5.215, 6.129, 20.066], [2.719, 6.248, 19.996], [2.717, 7.941, 18.132], [6.453, 2.548, 16.088], [5.163, 1.042, 18.042], [9.243, 2.701, 23.753], [6.801, 2.698, 23.808], [2.702, 0.946, 23.388], [6.482, 0.949, 21.99], [3.641, 9.914, 16.34], [7.948, 4.448, 23.382], [3.768, 4.436, 19.665], [1.553, 9.695, 23.813], [0.116, 2.698, 22.285], [9.205, 0.954, 21.797], [1.154, 2.859, 18.424], [3.922, 0.997, 19.692], [9.008, 6.854, 15.39], [5.469, 7.91, 18.23], [8.006, 8.27, 17.596], [2.702, 7.945, 23.39], [4.239, 4.418, 12.51], [1.235, 6.276, 18.54], [5.364, 6.199, 22.28], [6.478, 4.449, 21.991], [7.949, 7.947, 23.382], [7.752, 0.992, 17.946], [6.515, 2.733, 18.34], [3.955, 0.949, 21.803], [2.66, 2.604, 19.749], [6.802, 6.199, 23.806], [3.995, 9.701, 23.76], [8.938, 8.132, 19.735], [3.954, 7.952, 21.804], [4.045, 7.785, 19.701], [7.952, 0.949, 23.38], [1.23, 0.947, 21.999], [0.118, 9.696, 22.284], [10.441, 6.007, 20.153], [9.0, 4.497, 19.622], [5.159, 4.394, 18.162], [5.364, 2.698, 22.282], [7.9, 6.306, 19.611], [7.708, 4.41, 17.93], [10.412, 2.742, 20.105], [1.228, 4.449, 22.003], [1.555, 6.196, 23.821], [3.998, 6.199, 23.757], [10.222, 9.801, 20.216], [6.803, 9.699, 23.808], [6.151, 6.105, 16.121], [4.954, 9.694, 20.07], [9.2, 4.454, 21.798], [3.951, 4.452, 21.8], [9.243, 6.198, 23.762], [7.907, 2.706, 19.822], [1.23, 7.942, 22.002], [6.457, 9.72, 18.155], [5.364, 9.699, 22.285], [6.411, 6.024, 18.17], [10.34, 4.45, 17.989], [6.48, 7.949, 21.992], [10.108, 5.004, 15.779], [2.36, 4.563, 18.197], [7.657, 0.394, 13.735], [9.568, 2.173, 15.044], [1.183, 9.392, 16.565], [7.976, 0.962, 15.782], [9.396, 9.898, 15.65], [9.317, 1.747, 12.934], [0.775, 6.558, 16.565], [10.438, 7.922, 18.495], [2.074, 2.272, 16.622], [7.724, 9.763, 19.757], [3.611, 2.46, 12.454], [7.113, 7.799, 15.186], [4.049, 3.274, 15.159], [5.857, 4.364, 14.949], [6.881, 7.793, 13.182], [0.57, 0.815, 15.811], [10.419, 1.301, 17.907], [4.797, 1.016, 15.675]]}, "structure_after_r2SCAN": {"cell_angstrom": [10.5, 10.5, 29.0], "elements": "O O O O O Si Si O O O O O O O Si O O Si O O O Si Si Si Si O O Si O O O Si O Si O O O O O O O Si O O O Si O Si O O Si Si O O Si O Si O O Si Si O O O Si O Si O O Si O Si O O O O Hf Hf O Hf Hf O O O O O O O O Hf O O Hf Hf O Hf O Hf Hf O O O Hf O Hf Hf O Hf O Hf O O O O Hf O Hf Hf O Hf O Hf O Hf O O O O O O O O O O O O O O O Hf Hf Hf O O Tm O O O O In O Tm O O O O Tm Tm O In O Tm O Tm", "tags": "00010000110000011110000101110100111110010010011010111110110100111001111021121221221111122221212221111121122211212212122211121112221211222121211211111111111111111111", "positions_angstrom": [[8.595, 2.858, 5.179], [7.49, 2.323, 7.489], [4.572, 2.184, 7.773], [8.151, 4.885, 13.621], [8.938, 7.068, 8.43], [7.246, 3.088, 6.08], [4.482, 1.883, 6.184], [7.182, 4.684, 6.363], [7.364, 1.329, 11.153], [4.289, 0.169, 9.651], [0.291, 10.341, 7.843], [3.583, 8.041, 5.727], [9.866, 8.601, 6.137], [5.073, 6.066, 6.291], [10.054, 2.414, 5.781], [6.931, 3.831, 11.751], [2.687, 6.268, 11.923], [4.193, 1.782, 9.301], [3.58, 5.033, 9.823], [5.875, 2.416, 5.5], [7.478, 7.368, 6.329], [3.532, 6.531, 6.331], [8.811, 2.454, 8.411], [8.343, 4.674, 12.0], [6.568, 6.095, 6.866], [8.086, 3.388, 9.543], [1.762, 10.228, 10.206], [3.022, 9.198, 16.667], [2.935, 6.519, 7.852], [2.94, 2.325, 10.112], [10.207, 0.818, 5.443], [3.209, 9.513, 6.315], [6.745, 10.015, 15.654], [0.62, 9.64, 11.211], [0.44, 0.129, 12.456], [2.529, 1.927, 13.634], [9.19, 1.199, 9.324], [2.65, 5.409, 5.517], [6.499, 6.269, 8.487], [5.439, 2.512, 10.107], [4.184, 0.282, 5.939], [2.167, 3.931, 6.058], [1.247, 6.108, 9.705], [8.343, 9.506, 7.956], [10.048, 2.59, 7.391], [7.752, 6.699, 9.526], [5.376, 1.247, 12.987], [9.527, 10.202, 8.853], [8.289, 5.779, 10.772], [0.786, 3.398, 5.355], [4.057, 5.628, 11.3], [2.806, 3.018, 14.858], [9.788, 9.504, 10.268], [3.066, 8.11, 10.16], [1.913, 7.142, 10.825], [2.064, 4.099, 7.693], [3.073, 9.582, 9.494], [1.551, 3.995, 14.949], [1.741, 9.798, 5.719], [6.938, 2.791, 10.546], [8.673, 8.107, 7.161], [3.147, 9.31, 7.917], [0.88, 8.092, 11.618], [9.586, 3.676, 11.852], [6.27, 7.951, 11.578], [3.262, 2.797, 5.654], [2.335, 5.307, 8.763], [7.22, 8.03, 10.257], [5.163, 6.81, 11.205], [6.562, 0.379, 12.298], [5.853, 9.536, 11.751], [0.245, 10.005, 6.253], [4.465, 2.711, 23.1], [3.244, 9.902, 18.188], [5.594, 2.677, 19.486], [2.023, 2.71, 23.16], [9.642, 0.972, 18.948], [3.172, 4.46, 22.735], [9.672, 7.96, 21.146], [10.35, 8.206, 15.958], [0.584, 6.209, 21.636], [9.713, 9.715, 23.096], [5.588, 6.189, 19.429], [3.117, 6.258, 19.303], [3.183, 7.648, 17.217], [6.828, 2.541, 15.584], [5.542, 1.056, 17.495], [9.712, 2.714, 23.099], [7.271, 2.712, 23.153], [3.171, 0.96, 22.734], [6.952, 0.962, 21.335], [4.09, 9.76, 15.638], [8.418, 4.461, 22.727], [4.156, 4.433, 19.026], [2.023, 9.708, 23.159], [0.586, 2.712, 21.63], [9.675, 0.968, 21.142], [1.53, 2.858, 17.703], [4.294, 0.947, 19.077], [9.222, 6.949, 14.902], [5.876, 7.958, 17.621], [8.436, 8.322, 17.11], [3.172, 7.958, 22.736], [4.471, 4.446, 12.283], [1.631, 6.203, 17.783], [5.834, 6.212, 21.626], [6.948, 4.462, 21.336], [8.419, 7.961, 22.728], [8.146, 1.006, 17.429], [6.94, 2.753, 17.794], [4.424, 0.962, 21.148], [3.058, 2.527, 19.019], [7.272, 6.212, 23.152], [4.465, 9.714, 23.106], [9.45, 8.138, 19.096], [4.423, 7.966, 21.149], [4.349, 7.868, 18.984], [8.421, 0.962, 22.726], [1.7, 0.961, 21.344], [0.587, 9.709, 21.629], [10.885, 6.028, 19.5], [9.438, 4.529, 19.009], [5.582, 4.391, 17.595], [5.834, 2.712, 21.627], [8.336, 6.327, 19.033], [8.115, 4.447, 17.31], [10.895, 2.747, 19.449], [1.698, 4.462, 21.349], [2.025, 6.209, 23.167], [4.468, 6.212, 23.103], [10.739, 9.825, 19.555], [7.273, 9.712, 23.154], [6.454, 6.139, 15.646], [5.52, 9.718, 19.479], [9.67, 4.468, 21.144], [4.421, 4.466, 21.146], [9.713, 6.211, 23.108], [8.363, 2.747, 19.233], [1.7, 7.956, 21.347], [6.883, 9.762, 17.738], [5.834, 9.713, 21.63], [6.8, 6.055, 17.67], [10.716, 4.468, 17.379], [6.95, 7.963, 21.337], [10.155, 4.964, 15.169], [2.795, 4.514, 17.514], [7.85, 0.283, 13.248], [9.813, 2.113, 14.4], [1.612, 9.39, 15.904], [8.326, 0.925, 15.285], [9.751, 9.889, 15.076], [9.444, 1.643, 12.378], [1.024, 6.493, 15.851], [10.951, 7.935, 17.855], [2.718, 1.948, 16.142], [8.242, 9.785, 19.242], [3.821, 2.486, 12.037], [7.355, 7.945, 14.89], [4.4, 3.34, 14.716], [6.298, 4.36, 14.589], [6.945, 7.531, 12.94], [0.958, 0.747, 14.97], [10.811, 1.313, 17.219], [5.052, 1.055, 15.277]]}, "notes_on_the_results": {"known_limit": "Where our DFT code holds a lanthanide's 4f shell in the core, it uses pslibrary's PAW files with an added f projector. That projector was set by agreement with VASP, so a repeat in VASP isn't wholly independent. "}, "run_times": ["melt and quench of 2 cells with the learned potential PET-MAD, 64 runs (164 atoms): 2,062 to 6,628 s each on 4 vCPUs (AMD EPYC, Intel Xeon).", "r²SCAN relaxation in our DFT code, 128 runs (164 atoms): 166 to 1,168 s each on 16 vCPUs (AMD EPYC, Intel Xeon).", "HSE06 single point in our DFT code, 4 runs (164 atoms): 522 to 1,091 s each on 16 vCPUs (AMD EPYC, Intel Xeon)."]}